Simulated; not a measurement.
{"formula": "MnPt5Bi", "space_group": "P4/mmm", "property": "optical response and colour of a metal", "method": {"name": "r²SCAN", "program": "dft", "known_error": "In our tests on 21 metals, its reflectance near 633 nm missed the measured one by 4 percentage points in the median, but by 19 to 28 in copper, TiN and AuAl₂, and in an earlier test by 38 in VN."}, "notes": ["The spectrum is that of independent particles, without local fields or spin–orbit coupling. The free electrons' damping isn't calculated, but taken as 0.1 eV. The transitions between bands are smeared by 0.1 eV, and their lifetimes, which would smooth peaks and dips, are left out.", "A reflectance is a flat surface's at normal incidence, and the colour is that of its mirror reflection in daylight. They and ε are means over polarisations. The film is free-standing and has that mean ε, and the sunlight is AM1.5G. The sphere is far smaller than the wavelength, and a value for a range is a mean over photon energy.", "These are the figures of the magnetic order that is given, and can change much with that order. The plasma energy and colour can be far off if the moments are false.", "The lowest plasmon is taken as the first energy at which ε₁ rises through zero with an ε₂ under 2, or under 5 if that zero is sharp. The strongest peak of energy loss can lie far higher. Over 8 eV ε₁ often grazes zero, so the plasmon can be many eV wide, and another zero could have counted. Its energy hasn't been tested against measurement.", "The remaining notes are on the crystal's structure and ground state.", "r²SCAN can give a metal moments that are too large, or that the real one lacks, and can choose the wrong order."], "structure": {"cell": {"a": 3.93, "c": 7.952}, "sites": [["Mn", "1a", 0, 0, 0], ["Pt", "1c", 0.5, 0.5, 0], ["Pt", "4i", 0, 0.5, 0.2439], ["Bi", "1d", 0.5, 0.5, 0.5]], "relaxed_in": "r²SCAN", "starting_structure": "a calculated one from the Alexandria database"}, "values": {"unscreened_plasma_energy_of_free_electrons_eV": 4.64, "least_unscreened_plasma_energy_over_polarisations_eV": 4.58, "polarisation_of_plasmon_and_onset": "none, as they are those of the mean ε", "lowest_plasmon_eV": 20.37, "interband_onset_eV": null, "reflectance_percent": {"450 nm": 64, "550 nm": 66, "633 nm": 65, "650 nm": 65}, "permittivity_at_633_nm": {"ε1": -8.5, "ε2": 30}, "interband_ε2": {"0.5 eV": 72, "0.75 eV": 56, "1 eV": 48, "1.25 eV": 50, "1.5 eV": 45, "2 eV": 29, "3 eV": 14, "5 eV": 5.9}, "plasmonic_quality_−ε1/ε2_at_633_nm": 0.28, "colour_CIELAB": {"L*": 85, "a*": -1, "b*": 1, "C*": 1}, "sunlight_absorbed_by_an_opaque_piece_percent": 33, "daylight_through_a_10_nm_film_percent": 15, "width_of_hyperbolic_range_eV": 0.0, "absorption_of_a_small_sphere_in_water_um2_per_um3": {"400 to 700 nm": 12, "700 to 1350 nm": 3.2}, "mean_interband_ε2_from_800_to_2500_nm": 52}, "ground_state": {"method": "r²SCAN", "program": "dft", "energy_above_hull_meV_per_atom": 53, "magnetic_order": "ferromagnetic"}, "notes_on_the_results": {"notes": ["The free electrons' plasma energy is 4.64 eV (4.6 across c and 4.8 along c). The mean ε₁ first rises through zero at 0.98 eV, but with an ε₂ of 50 that is too damped to count as a plasmon. The lowest zero that is sharp, or has little loss, is the plasmon at 20.37 eV.", "The mean ε₂ of the transitions between bands is already over 1 at 0.3 eV, the lowest energy that is looked at, so no onset is given. A clear window, in which it stays under 1 just above the plasmon, is looked for only where the plasmon lies under 5 eV.", "At 633 nm, depending on the polarisation, it reflects 62% across c and 70% along c, a contrast of 8 points.", "The absorption of a small sphere of it in water has no strong, clear peak between 0.5 and 5 eV, but rises to 91 μm² per μm³ by 5 eV. The sphere's plasmon needs ε₁ near −3.5 and a small ε₂.", "From 0.90 eV to 1.25 eV, ε₁ is negative for one polarisation and positive for another, and that is the widest of several such stretches. But to count as hyperbolic it has to be larger in size than ε₂ in both, and no such range is 0.05 eV wide. Within that stretch it comes nearest at 1.02 eV, where ε is 5.0 + 48i across c and −6.2 + 55i along c."]}, "run_times": {"this_property": ["r²SCAN single point with independent-particle optics (7 atoms, 784 k-points, 196-point k-mesh for the optics, 130 bands, k·p interpolation between the k-points, spin-polarised): 2.3 min on 4 vCPUs (AMD EPYC)."]}}